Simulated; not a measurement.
{"defect": "As in place of In (an antisite)", "place": "0.9 Å into the InAs from interface 2, the lower cation-terminated (001) face of InAs under HfO₂", "stack": "HfO₂ on In-terminated InAs(001)", "series": ["As on the In site of InAs in a stack of HfO₂ on In-terminated InAs(001), by its depth at interface 2, the lower cation-terminated (001) face of InAs under HfO₂"], "model": "The clean cell has 227 atoms and is 12.2 × 12.2 Å in the plane. It repeats 16 Å of InAs and 12 Å of amorphous HfO₂, with no vacuum. The cell is a periodic stack of 16 Å of InAs(001), at its own r²SCAN lattice in the plane, and 12 Å of amorphous HfO₂, of about 9.9 g/cm³. The channel's two faces have 35 In–O and 2 In–H bonds. The film has just enough oxygen to close every shell. The learned potentials NEP89 and PET-MAD melted the film and cooled it over about 160 ps, with restraints that kept the faces' chosen bonds, the layers and a small dipole, and kept it from crystallising. It was chosen from several such quenches for a clean gap and a weak field in the channel, in r²SCAN. r²SCAN made and undid 24 defects in it, to let it settle, and relaxed its atoms and its period. A real interface has many local structures, and this is only one model.", "method": "Plane-wave PAW DFT in our DFT code, with waves that fade out about a cutoff of 510 eV and end at 561, the one k-point (¼, ¼, ¼) and 0.01 eV of Gaussian smearing. The meta-GGA r²SCAN and the screened hybrid HSE06 each relaxed all the atoms, at a fixed lattice. The learned potential PET-MAD, which knows no charge, relaxed 98 starts near this site and proposed 30 forms. Rough neutral single points, and then the relaxed states' orbitals, suggested which charges could be stable with the Fermi level between about -1.6 and 2.5 eV on HSE06's scale below. No charge past ±4 was tried, nor past ±2 in a cell that differs from the clean one only by an O atom or an added H. r²SCAN relaxed the likeliest forms, and some that were built by rule, with the charge +2, +1 or 0. In each charge that it held, it also relaxed any new form among the lowest two that another learned potential found from those forms and 32 or more distortions. That search had two rounds, whose starts and forms are counted together, repeats included. The second had more and other distortions, and handed up to twice as many forms to r²SCAN. HSE06 relaxed the lowest of them and further starts, with the charge +2, +1 or 0. Each charge's lowest state was then solved again, in every functional, with a free spin and a search for lower electronic states. A charge counts only if it stays at the defect. Its periodic images are removed by this study's own solution of Komsa and Pasquarello's model, with a Gaussian charge and a fitted dipole between layers of calculated permittivity, lined up at the far atoms. As a check, HSE06 relaxed each state again in a cell of twice the area, without that search. A layer's band edges are calculated apart, in the same functional on a k-mesh, and lined up by the potential at its inner atoms. They are the bulk material's, and lack a thin layer's confinement, though a monolayer's are those of the lone sheet. A crystal's have r²SCAN's shift from spin–orbit coupling, which nothing else has, and a glass's lie in the tails of its bands. No energy has vibrations or temperature.", "known_errors": "Against 10 measured levels of dangling bonds at Si and SiC under SiO₂, HSE06 was 0.58 eV off on average (28% of the gap). That failed our check, as it did no better between like cases than predicting no change. On Si its +1/0 levels were on average 0.31 eV too low (28%), and its 0/−1 levels 0.13 eV too high (12%). On SiC those of a C adatom over a second-layer C, which may not be the measured centre, were 2.01 eV too high (62%). Against 46 measured levels of main-group defects in bulk crystals, placed in the middle of such stacks' channels, HSE06 gave a value for 43, and was 0.13 eV off on average (7% of the gap). That missed our marks, but beat predicting no change between like cases. Against 24 measured levels of transition metals placed likewise, HSE06 was 0.18 eV off on average (13% of the gap). That passed our check. Against 9 measured levels in insulators, which are less surely assigned, HSE06 gave a value for 7, and was 0.54 eV off on average (8% of the insulator's calculated gap), mostly too low. That missed our marks, but beat predicting no change between like cases. Against 36 measured valence offsets at insulators, HSE06 was 0.73 eV off on average (36% of their size), mostly too low. That missed our marks, but beat predicting no change between like cases. HSE06's isotropic hyperfine couplings were a median of 22% from 9 measured ones. That missed our marks, but beat predicting no change between like cases. A 4×4 k-mesh moved r²SCAN's formation energies of seven defects by up to 0.03 eV (about 1%) in a stack on Si that is 12 Å wide, and a Si vacancy's by 0.18 eV (about 5%) in one of 11 Å. The search for forms had one round unless the method says two, and it can miss a lower one, above all in a glass. After one round, a harder search put some charge over 0.1 eV lower in r²SCAN in 18 of 70 random defects, by 0.55 eV on average (19% of those formation energies) and up to 1.3. After two, a third round did so in 8 of 50 others, by 0.47 eV on average (23% of those formation energies) and up to 1.0. A state with fewer than two unpaired electrons had our DFT code's light search for lower electronic states, and its standard one lowered none of 180 such states. In 139 defects, VASP's r²SCAN levels on the same structures differed by 0.02 eV on average (0.8% of the first layer's HSE06 gap).", "notes": ["At a level outside the gap of InAs, one of the two charges would in time give its carrier to those bands. It stays at the defect here, since this thin cell's gap is wider or its own atoms hold it."], "conventions": "Edges, levels and orbitals count from each functional's own valence edge of InAs, where that layer comes nearest to the defect. A formation energy has the Fermi level there, and exchanges atoms with grey As and tetragonal In. A solid element has its r²SCAN structure, with rVV10 for As, a dense k-mesh, and no spin unless it's Cr, Mn, Fe, Co or Ni. A hybrid's energy for a metal is a doubtful zero, as the program often warned there of an unstable state, and its search lowered Co and Ni by 0.1 to 0.3 eV an atom. Atoms keep their numbers in the clean stack. The near atoms' places count from the defect's centre, with z across the layers. Each is at its periodic image nearest that, so a bond may cross the cell's edge. An IAO charge is an atom's charge in our DFT code's intrinsic atomic orbitals. A distortion includes any shift of whole layers against each other, which so small a cell can exaggerate.", "the_site_in_the_clean_stack_in_HSE06": {"atoms": [{"atom": "In2", "bonds_angstrom": ["O 2.099", "O 2.182", "As 2.601", "As 2.603"], "bond_angles_degrees": [78.7, 102.8, 104.3, 121.4, 123.0, 124.0], "iao_charge": 0.75}]}, "band_edges_eV": {"HSE06": {"InAs": {"valence": 0.0, "conduction": 0.25}, "amorphous HfO₂": {"valence": -2.15, "conduction": 3.4}}, "HISS": {"InAs": {"valence": 0.0, "conduction": 0.55}, "amorphous HfO₂": {"valence": -2.63, "conduction": 3.73}}, "TASK": {"InAs": {"valence": 0.0, "conduction": 0.57}, "amorphous HfO₂": {"valence": -1.72, "conduction": 3.6}}, "r²SCAN": {"InAs": {"valence": 0.0, "conduction": -0.02}, "amorphous HfO₂": {"valence": -1.64, "conduction": 2.8}}}, "lowest held charges as the Fermi level rises through the gap of InAs": {"HSE06": ["+2"], "HISS": ["+2"], "TASK": ["+2", "0"], "r²SCAN": ["+2"]}, "charge_transition_levels": [{"charges": "+2/+1", "eV": {"HSE06": 0.81, "HISS": 0.94, "TASK": 0.65, "r²SCAN": 0.54}, "against InAs": {"over the conduction edge": ["HSE06", "HISS", "TASK", "r²SCAN"]}, "in_HSE06": {"both_charges_can_be_the_lowest": false, "that without the shift of the whole InAs against the rest": 5.9, "note": "The two charges differ in their bonds, so the distortion and any relaxation energy include that rebonding, which may have a barrier.", "from the edges of InAs, eV": {"over_valence": 0.81, "under_conduction": -0.56}, "from the edges of amorphous HfO₂, eV": {"over_valence": 2.96, "under_conduction": 2.6}, "at the fixed atoms of charge +1": {"vertical_level_eV": 0.09, "relaxation_energy_eV": 0.71}, "eV in a cell of twice the area": 0.71}}, {"charges": "+2/0", "eV": {"HSE06": 0.68, "HISS": 0.84, "TASK": 0.5, "r²SCAN": 0.37}, "against InAs": {"over the conduction edge": ["HSE06", "HISS", "r²SCAN"], "in the gap": ["TASK"]}, "in_HSE06": {"both_charges_can_be_the_lowest": true, "mass_weighted_distortion_angstrom_root_u": 15.7, "note": "The two charges differ in their bonds, so the distortion and any relaxation energy include that rebonding, which may have a barrier.", "from the edges of InAs, eV": {"over_valence": 0.68, "under_conduction": -0.43}, "from the edges of amorphous HfO₂, eV": {"over_valence": 2.83, "under_conduction": 2.72}, "eV in a cell of twice the area": 0.71}}, {"charges": "+1/0", "eV": {"HSE06": 0.55, "HISS": 0.74, "TASK": 0.34, "r²SCAN": 0.2}, "against InAs": {"over the conduction edge": ["HSE06", "HISS", "r²SCAN"], "in the gap": ["TASK"]}, "in_HSE06": {"both_charges_can_be_the_lowest": false, "mass_weighted_distortion_angstrom_root_u": 14.7, "note": "The two charges differ in their bonds, so the distortion and any relaxation energy include that rebonding, which may have a barrier.", "from the edges of InAs, eV": {"over_valence": 0.55, "under_conduction": -0.31}, "from the edges of amorphous HfO₂, eV": {"over_valence": 2.7, "under_conduction": 2.85}, "eV in a cell of twice the area": 0.7}}], "U = E(q+1) + E(q−1) − 2E(q), in eV, by q": {"+1": {"HSE06": -0.26, "HISS": -0.2, "TASK": -0.31, "r²SCAN": -0.34}}, "charge_states": [{"charge": "+2", "formation_energy_eV": {"HSE06": 0.03, "HISS": -0.11, "r²SCAN": 0.8}, "in_HSE06": {"net_spin_moment_mu_B": 0, "atoms": [{"atom": "As228", "bonds_angstrom": {"O106": 1.71, "O103": 1.718, "As11": 2.412, "As10": 2.493}, "bond_angles_degrees": [89.3, 105.0, 109.8, 109.9, 116.7, 125.2], "iao_charge": 1.24}, {"atom": "In1", "bonds_angstrom": {"O193": 2.139, "O105": 2.158, "As14": 2.572, "As9": 2.693}, "bond_angles_degrees": [79.1, 107.2, 108.9, 111.1, 119.8, 129.1], "iao_charge": 0.73, "iao_charge_in_the_clean_stack": 0.76}, {"atom": "O103", "bonds_angstrom": {"As228": 1.718, "Hf216": 2.077}, "bond_angles_degrees": [127.1], "iao_charge": -0.82, "iao_charge_in_the_clean_stack": -0.82}, {"atom": "In7", "bonds_angstrom": {"O102": 2.099, "O111": 2.108, "As15": 2.647, "As12": 2.725}, "bond_angles_degrees": [90.3, 92.7, 96.0, 107.9, 129.3, 130.4], "iao_charge": 0.83, "iao_charge_in_the_clean_stack": 0.88}, {"atom": "O106", "bonds_angstrom": {"As228": 1.71, "Hf188": 2.17}, "bond_angles_degrees": [128.6], "iao_charge": -0.82, "iao_charge_in_the_clean_stack": -0.81}], "new_bonds_angstrom": {"As10–As228": 2.49, "As11–As228": 2.41, "O103–As228": 1.72, "O106–As228": 1.71}, "broken_bonds_angstrom": {"In1–O103": 3.13, "In7–O106": 2.84}, "largest_move_of_a_host_atom_angstrom": {"within 5 Å": 0.53, "beyond": 0.13}, "included_correction_for_periodic_images_eV": 0.18, "near_atoms_angstrom": {"As228": [-0.1, -0.38, 0.18], "O103": [-1.49, 0.27, -0.59], "O106": [0.83, -1.27, -0.95], "As10": [1.49, 1.25, 1.2], "O173": [0.13, 0.81, -2.6], "As11": [-1.53, -1.88, 1.41], "Hf216": [-1.91, 0.26, -2.63], "Hf188": [1.54, -0.64, -2.9], "O104": [1.07, 3.29, -0.89], "O184": [2.96, 0.47, -2.15], "O145": [-2.09, -1.85, -2.57], "O105": [-2.19, 2.31, -2.16], "In18": [-0.1, 2.9, 2.6], "Hf222": [0.26, 2.95, -2.62], "In17": [-3.06, -0.14, 2.78], "In3": [-2.75, -3.0, -0.8], "In7": [3.03, -3.02, -0.62], "In1": [-3.29, 2.82, -0.38], "O111": [2.55, -2.52, -2.61], "As9": [-1.71, 4.41, 1.11], "As15": [4.49, -1.68, 1.14], "As12": [1.66, -4.51, 1.21], "As14": [-4.65, 1.29, 1.18], "O193": [-4.54, 3.68, -1.89], "O102": [4.72, -4.12, -1.21]}}, "change of HSE06's formation energy in a cell of twice the area, eV": 0.01, "higher_forms_without_the_electronic_search": {"r²SCAN": [{"eV_higher": 0.39, "net_spin_moment_mu_B": 0, "new_bonds_angstrom": {"In3–O134": 2.36, "As10–As228": 2.49, "As11–O103": 1.77, "As11–As228": 2.44, "In20–As228": 2.96, "O106–As228": 1.77}, "broken_bonds_angstrom": {"In1–O103": 2.6, "As11–In20": 3.89}}, {"eV_higher": 0.49, "net_spin_moment_mu_B": 0, "new_bonds_angstrom": {"In3–O134": 2.28, "In3–As228": 2.81, "In5–O218": 2.26, "As10–As11": 2.45, "As11–As228": 2.39, "O103–As228": 1.76, "O106–As228": 1.74, "O145–Hf221": 2.42}, "broken_bonds_angstrom": {"In1–O103": 3.34, "In3–As11": 4.66, "In5–As10": 4.13, "In7–O106": 3.1}}, {"eV_higher": 1.2, "net_spin_moment_mu_B": 0, "new_bonds_angstrom": {"As10–As228": 2.48, "As11–As228": 2.51, "O106–As228": 1.72, "O173–As228": 1.84}, "broken_bonds_angstrom": {"O173–Hf222": 2.86}}]}}, {"charge": "+1", "formation_energy_eV": {"HSE06": 0.84, "HISS": 0.83, "r²SCAN": 1.33}, "in_HSE06": {"net_spin_moment_mu_B": 1, "atoms": [{"atom": "As228", "bonds_angstrom": {"O106": 1.743, "O103": 1.766, "As11": 2.443}, "bond_angles_degrees": [85.5, 105.3, 105.9], "iao_charge": 1.04}, {"atom": "As10", "bonds_angstrom": {"In21": 2.579, "In18": 2.638, "In5": 2.659}, "bond_angles_degrees": [105.0, 112.2, 119.4], "iao_charge": -0.2, "iao_charge_in_the_clean_stack": -0.25}, {"atom": "In1", "bonds_angstrom": {"O193": 2.147, "O105": 2.155, "As14": 2.57, "As9": 2.714}, "bond_angles_degrees": [78.5, 106.8, 108.9, 111.6, 120.6, 128.8], "iao_charge": 0.73, "iao_charge_in_the_clean_stack": 0.76}, {"atom": "O103", "bonds_angstrom": {"As228": 1.766, "Hf216": 1.995}, "bond_angles_degrees": [125.0], "iao_charge": -0.8, "iao_charge_in_the_clean_stack": -0.82}, {"atom": "In7", "bonds_angstrom": {"O102": 2.097, "O111": 2.111, "As15": 2.66, "As12": 2.716}, "bond_angles_degrees": [90.2, 92.5, 95.9, 108.7, 129.1, 130.7], "iao_charge": 0.83, "iao_charge_in_the_clean_stack": 0.88}, {"atom": "O106", "bonds_angstrom": {"As228": 1.743, "Hf188": 2.112}, "bond_angles_degrees": [126.4], "iao_charge": -0.82, "iao_charge_in_the_clean_stack": -0.81}], "new_bonds_angstrom": {"As11–As228": 2.44, "O103–As228": 1.77, "O106–As228": 1.74}, "broken_bonds_angstrom": {"In1–O103": 3.2, "In7–O106": 2.96}, "largest_move_of_a_host_atom_angstrom": {"within 5 Å": 0.55, "beyond": 0.14}, "hirshfeld_spins": {"As10": 0.41, "As228": 0.14, "As11": 0.12}, "hyperfine_couplings_MHz": [{"atom": "As228", "isotope": "As-75", "isotropic": 1736.8, "principal_values": [1695.3, 1701.2, 1813.9]}, {"atom": "As10", "isotope": "As-75", "isotropic": 560.6, "principal_values": [418.4, 423.6, 839.6]}, {"atom": "As11", "isotope": "As-75", "isotropic": 33.7, "principal_values": [-14.9, -14.1, 130.2]}, {"atom": "In21", "isotope": "In-115", "isotropic": -50.9, "principal_values": [-60.7, -58.4, -33.5]}], "localised_orbitals": [{"eV": 0.19, "spin": "up", "filling": 1.0, "share_on_the_near_atoms": 0.72, "largest_shares": {"As10": 0.32, "As228": 0.15, "As11": 0.13, "O103": 0.05}}], "included_correction_for_periodic_images_eV": 0.04, "near_atoms_angstrom": {"As228": [-0.25, -0.35, 0.11], "O106": [0.65, -1.33, -1.02], "O103": [-1.77, 0.03, -0.7], "As10": [1.77, 1.4, 1.25], "O173": [0.07, 0.82, -2.55], "As11": [-1.58, -1.94, 1.41], "Hf188": [1.47, -0.68, -2.86], "Hf216": [-1.99, 0.28, -2.67], "O104": [1.13, 3.35, -0.92], "O184": [2.94, 0.38, -2.15], "O105": [-2.23, 2.3, -2.15], "In18": [0.07, 2.92, 2.57], "Hf222": [0.27, 2.94, -2.61], "O145": [-2.29, -1.89, -2.67], "In17": [-3.02, -0.17, 2.76], "In3": [-2.75, -2.97, -0.78], "In21": [3.12, -0.15, 2.81], "In7": [3.04, -3.03, -0.61], "In5": [3.06, 3.06, -0.38], "In1": [-3.31, 2.82, -0.37], "O111": [2.52, -2.55, -2.6], "As9": [-1.67, 4.39, 1.12], "As15": [4.5, -1.7, 1.17], "As12": [1.67, -4.51, 1.21], "As14": [-4.65, 1.29, 1.21], "O193": [-4.56, 3.68, -1.89], "O102": [4.73, -4.1, -1.21]}}, "change of HSE06's formation energy in a cell of twice the area, eV": -0.08, "higher_forms_without_the_electronic_search": {"r²SCAN": [{"eV_higher": 0.4, "net_spin_moment_mu_B": 1, "new_bonds_angstrom": {"In3–O134": 2.42, "As10–As228": 2.61, "As11–O103": 1.8, "As11–As228": 2.44, "In20–As228": 2.85, "O106–As228": 1.78}, "broken_bonds_angstrom": {"In1–O103": 2.6, "As11–In20": 3.58}}, {"eV_higher": 0.54, "net_spin_moment_mu_B": 1, "new_bonds_angstrom": {"As10–As228": 2.48, "As11–As228": 2.47, "O106–As228": 1.75}}]}}, {"charge": "0", "formation_energy_eV": {"HSE06": 1.39, "HISS": 1.57, "r²SCAN": 1.53}, "in_HSE06": {"net_spin_moment_mu_B": 0, "atoms": [{"atom": "As228", "bonds_angstrom": {"O106": 1.762, "As11": 2.483, "As10": 2.485}, "bond_angles_degrees": [100.0, 102.8, 113.7], "iao_charge": 0.61}, {"atom": "In7", "bonds_angstrom": {"O102": 2.12, "O111": 2.146, "As15": 2.666, "As12": 2.753}, "bond_angles_degrees": [90.4, 92.2, 103.7, 104.6, 123.6, 130.2], "iao_charge": 0.81, "iao_charge_in_the_clean_stack": 0.88}, {"atom": "O106", "bonds_angstrom": {"As228": 1.762, "Hf188": 2.114}, "bond_angles_degrees": [116.9], "iao_charge": -0.8, "iao_charge_in_the_clean_stack": -0.81}], "new_bonds_angstrom": {"In6–O103": 2.24, "As10–As228": 2.49, "As11–As228": 2.48, "O106–As228": 1.76}, "broken_bonds_angstrom": {"In7–O106": 2.73}, "largest_move_of_a_host_atom_angstrom": {"within 5 Å": 1.19, "beyond": 0.7}, "included_correction_for_periodic_images_eV": 0.0, "near_atoms_angstrom": {"As228": [0.0, 0.0, 0.0], "O106": [1.0, -1.16, -0.87], "As11": [-1.41, -1.55, 1.33], "As10": [1.66, 1.25, 1.36], "O173": [0.01, 0.7, -2.63], "O103": [-3.15, 0.43, -0.88], "Hf188": [1.51, -0.69, -2.86], "Hf216": [-2.1, 0.26, -2.58], "O104": [1.09, 3.17, -0.91], "O184": [2.94, 0.46, -2.2], "O145": [-2.0, -1.84, -2.53], "O105": [-2.0, 2.37, -2.22], "Hf222": [0.19, 2.9, -2.61], "In18": [0.01, 2.96, 2.6], "In3": [-2.64, -2.91, -0.69], "In17": [-3.03, -0.03, 2.81], "In1": [-3.29, 2.55, -0.41], "In7": [3.12, -2.87, -0.57], "O111": [2.53, -2.55, -2.61], "As12": [1.68, -4.4, 1.21], "As15": [4.75, -1.46, 0.99], "O102": [4.69, -4.14, -1.21]}}, "change of HSE06's formation energy in a cell of twice the area, eV": 0.07, "higher_forms_without_the_electronic_search": {"HSE06": [{"eV_higher": 0.15, "net_spin_moment_mu_B": 0, "new_bonds_angstrom": {"In4–O104": 2.19, "As10–As228": 2.57, "As11–As228": 2.43, "O106–Hf216": 2.33, "O106–As228": 1.76, "O145–Hf221": 2.39}, "broken_bonds_angstrom": {"In4–O107": 3.1, "In7–O106": 3.8}}], "r²SCAN": [{"eV_higher": 0.13, "net_spin_moment_mu_B": 0, "new_bonds_angstrom": {"In4–O104": 2.2, "As10–As228": 2.59, "As11–As228": 2.43, "O106–Hf216": 2.32, "O106–As228": 1.77, "O145–Hf221": 2.39}, "broken_bonds_angstrom": {"In4–O107": 3.07, "In7–O106": 3.8}}, {"eV_higher": 0.26, "net_spin_moment_mu_B": 0, "new_bonds_angstrom": {"In3–O103": 2.4, "As11–As228": 2.46, "O103–As228": 1.87, "O106–As228": 1.79, "O145–Hf221": 2.35}, "broken_bonds_angstrom": {"In1–O103": 3.57, "In7–O106": 3.04}}, {"eV_higher": 0.46, "net_spin_moment_mu_B": 0, "new_bonds_angstrom": {"In6–O103": 2.3, "As10–As228": 2.5, "As11–As228": 2.5, "O106–As228": 1.76}}, {"eV_higher": 0.52, "net_spin_moment_mu_B": 0, "new_bonds_angstrom": {"As11–As228": 2.46, "O103–As228": 1.8, "O106–As228": 1.78, "O145–Hf221": 2.59}, "broken_bonds_angstrom": {"In1–O103": 3.25, "In7–O106": 2.89}}, {"eV_higher": 0.64, "net_spin_moment_mu_B": 0, "new_bonds_angstrom": {"As10–As228": 2.63, "O103–As228": 1.76, "O106–As228": 1.77}, "broken_bonds_angstrom": {"In1–O103": 3.55}}, {"eV_higher": 1.02, "net_spin_moment_mu_B": 0, "new_bonds_angstrom": {"In3–O103": 2.46, "As10–As228": 2.59, "As11–As228": 2.42, "O103–As228": 1.78, "O145–Hf221": 2.42}, "broken_bonds_angstrom": {"In1–O103": 3.7, "In3–As16": 3.17}}]}}], "to_add_to_HSE06's_formation_energies_eV": {"with In from InAs that is in equilibrium with the element As": -0.72, "with As from InAs that is in equilibrium with the element In": 0.72}, "agreement_of_the_functionals": {"formation_energies_of_one_sign": "2 of 3"}, "run_times": ["r²SCAN relaxation in our DFT code (227 atoms): 196 s on 16 vCPUs (AMD EPYC).", "search of the defect's forms with the learned potential PET-MAD, 2 runs (227 atoms): 320 to 364 s each on 16 vCPUs (AMD EPYC, Intel Xeon).", "r²SCAN single point with a search for lower states in our DFT code (227 atoms): 218 s on 32 vCPUs (AMD EPYC).", "r²SCAN rough single points on the proposed forms in our DFT code, 8 runs (227 atoms): 232 to 611 s each on 16 vCPUs (AMD EPYC 9755, Intel Xeon, Intel Xeon 6975P-C).", "r²SCAN relaxation in our DFT code, 29 runs (227 atoms): 14 to 37 s each on one H100.", "relaxations with a learned potential, and not DFT, 6 runs (227 atoms): 6 to 8 s each on one shared H100.", "r²SCAN single point with a search for lower states in our DFT code, 3 runs (227 atoms): 21 to 22 s each on one H100.", "HSE06 relaxation in our DFT code (227 atoms): 31 s on one H200.", "HSE06 single point with a search for lower states in our DFT code (227 atoms): 84 s on one H200.", "HSE06 relaxation in our DFT code, 7 runs (227 to 454 atoms): 29 to 236 s each on one H100.", "HSE06 single point with a search for lower states in our DFT code, 4 runs (227 atoms): 83 to 91 s each on one H100.", "HISS single point with a search for lower states in our DFT code, 3 runs (227 atoms): 104 to 120 s each on one H100.", "HISS single point with a search for lower states in our DFT code (227 atoms): 124 s on one H200.", "TASK single point with a search for lower states in our DFT code, 3 runs (227 atoms): 21 to 23 s each on one H100.", "TASK single point with a search for lower states in our DFT code (227 atoms): 225 s on 32 vCPUs (AMD EPYC).", "HSE06 relaxation in our DFT code (454 atoms): 1,822 s on 60 vCPUs (AMD EPYC)."]}